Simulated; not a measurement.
{"formula": "C12H8AgN2O4", "space_group": "P2_1/c", "property": "one free layer's structure and bands, and the energy to peel it off the crystal", "method": {"name": "r²SCAN+rVV10, with HSE06 for the gap that is marked so", "program": "dft", "known_error": "Layers with moments or a Hubbard U are all but untested against measurement, and in our tests of r²SCAN+rVV10 on others its exfoliation energies lay within the wide scatter of measurements for three crystals and 35% under the one measurement for a fourth, the gaps of 11 monolayers were on average a fifth narrower than tunnelling spectra give on a substrate (which itself narrows them), and the ionisation energies of three dichalcogenides were within 0.15 eV of the usual values on a substrate, so that with the narrow gaps their affinities came out 0.4 to 0.6 eV too large, while wide-gap BN's ionisation energy was 1.5 eV too small. Those tests were all without HSE06."}, "notes": ["Energies are for each Å² that the layer has in the crystal.", "X lies along the layer's a, and Y along its b.", "The layer's values leave out spin–orbit coupling.", "The free layer keeps the order of spins that it has within the crystal, though the crystal as a whole is antiferromagnetic, and no other was tried.", "The shortest contact between the crystal's layers is H–H.", "The layer was relaxed with about 14 Å of vacuum between its images, keeping its symmetry, and wasn't tested for distortions or unstable vibrations.", "The space group and the ground state are the bulk crystal's, as are the sizes of the errors in the later notes, though their warnings about the method hold for the layer too.", "The remaining notes are on the crystal's structure and ground state.", "Without a U, the gap in r²SCAN+rVV10 of a compound with moments on an open d shell can be several times too narrow.", "r²SCAN+rVV10 can choose the wrong magnetic order, or give one to a crystal that really has none."], "caution": "Some of these results are doubtful; see the notes after them.", "values": {"exfoliation_energy_meV_per_Å2": null, "layer_band_gap_eV": null, "layer_spacing_in_the_crystal_Å": 4.81, "shortest_contact_between_layers_Å": 2.4}, "structure": {"free_layer": {"layer_group_in_its_standard_setting": "p-1", "cell": {"a": 8.98, "b": 13.937, "gamma": 89.98}, "columns": ["element", "x", "y", "height_Å", "moment_within_its_sphere_μB"], "atoms": [["Ag", 0.0, 0.5, 0.0, 0.45], ["Ag", 0.5, 0.0, 0.0, -0.45], ["C", 0.4131, 0.5802, -2.147, 0.0], ["C", 0.0849, 0.0795, -2.124, 0.0], ["C", 0.4394, 0.6748, -1.784, 0.0], ["C", 0.0594, 0.1744, -1.77, 0.0], ["C", 0.2902, 0.533, -1.631, 0.0], ["C", 0.2082, 0.0325, -1.612, 0.0], ["C", 0.3431, 0.7184, -0.879, 0.0], ["C", 0.1566, 0.2185, -0.878, 0.0], ["C", 0.1382, 0.3201, -0.4, 0.0], ["C", 0.3621, 0.8199, -0.394, 0.0], ["C", 0.275, 0.1654, -0.378, 0.0], ["C", 0.2251, 0.6652, -0.376, 0.0], ["C", 0.7749, 0.3348, 0.376, 0.0], ["C", 0.725, 0.8346, 0.378, 0.0], ["C", 0.6379, 0.1801, 0.394, 0.0], ["C", 0.8618, 0.6799, 0.4, 0.0], ["C", 0.8434, 0.7815, 0.878, 0.0], ["C", 0.6569, 0.2816, 0.879, 0.0], ["C", 0.7918, 0.9675, 1.612, 0.0], ["C", 0.7098, 0.467, 1.631, 0.0], ["C", 0.9406, 0.8256, 1.77, 0.0], ["C", 0.5606, 0.3252, 1.784, 0.0], ["C", 0.9151, 0.9204, 2.124, 0.0], ["C", 0.5869, 0.4198, 2.147, 0.0], ["O", 0.0525, 0.3721, -1.137, 0.1], ["O", 0.4471, 0.8721, -1.133, -0.1], ["O", 0.7007, 0.1535, -0.638, 0.0], ["O", 0.7982, 0.6529, -0.626, 0.0], ["O", 0.2018, 0.3471, 0.626, 0.0], ["O", 0.2993, 0.8465, 0.638, 0.0], ["O", 0.5529, 0.1279, 1.133, -0.1], ["O", 0.9475, 0.6279, 1.137, 0.1], ["N", 0.1976, 0.5753, -0.761, 0.07], ["N", 0.3019, 0.0752, -0.755, -0.07], ["N", 0.6981, 0.9248, 0.755, -0.07], ["N", 0.8024, 0.4247, 0.761, 0.07], ["H", 0.4866, 0.543, -2.83, 0.0], ["H", 0.0106, 0.042, -2.796, 0.0], ["H", 0.5336, 0.714, -2.178, 0.0], ["H", 0.9647, 0.2135, -2.162, 0.0], ["H", 0.2626, 0.4601, -1.908, 0.0], ["H", 0.2353, 0.9594, -1.882, 0.0], ["H", 0.8488, 0.3038, -0.359, 0.0], ["H", 0.6504, 0.8033, -0.348, 0.0], ["H", 0.3496, 0.1967, 0.348, 0.0], ["H", 0.1512, 0.6962, 0.359, 0.0], ["H", 0.7647, 0.0406, 1.882, 0.0], ["H", 0.7374, 0.5399, 1.908, 0.0], ["H", 0.0353, 0.7865, 2.162, 0.0], ["H", 0.4664, 0.286, 2.178, 0.0], ["H", 0.9894, 0.9579, 2.796, 0.0], ["H", 0.5134, 0.457, 2.83, 0.0]], "relaxed_in": "r²SCAN+rVV10"}, "bulk_crystal": {"cell": {"a": 4.938, "b": 7.664, "c": 14.468, "beta": 102.93}, "sites": [["Ag", "2a", 0, 0, 0], ["C", "4e", 0.1532, 0.1863, 0.8294], ["C", "4e", 0.1776, 0.1906, 0.1731], ["C", "4e", 0.2949, 0.2092, 0.2777], ["C", "4e", 0.3806, 0.6447, 0.0772], ["C", "4e", 0.4672, 0.2481, 0.9695], ["C", "4e", 0.4678, 0.6221, 0.1743], ["O", "4e", 0.0077, 0.7094, 0.8676], ["O", "4e", 0.2792, 0.0632, 0.134], ["N", "4e", 0.2372, 0.1657, 0.9231], ["H", "4e", 0.0356, 0.6205, 0.7057], ["H", "4e", 0.1965, 0.5811, 0.0366], ["H", "4e", 0.3539, 0.5389, 0.2127], ["H", "4e", 0.4707, 0.7274, 0.4547]], "relaxed_in": "r²SCAN+rVV10", "starting_structure": "a measured one from the Crystallography Open Database"}}, "ground_state": {"method": "r²SCAN+rVV10", "program": "dft", "energy_above_hull_meV_per_atom": 279, "magnetic_order": "antiferromagnetic"}, "notes_on_the_results": {"notes": ["The state of the free layer is in doubt, since its cell was still changing at our limit on its steps. So the relaxed layer's figures are unreliable, and none is given as a value. Its structure is given as its runs left it.", "The layer changes its shape when it's freed, with atoms moving by up to 1.5 Å.", "The layer's gap comes out indirect, with its valence top at X and its conduction bottom at S, but by under 0.1 eV, too little for the method to settle.", "In HSE06, by the DFT code, at the same positions and without spin–orbit coupling, the layer's gap is 2.32 eV. The crystal's gap in HSE06 is 2.29 eV.", "Another pattern of opposed spins may be lower in the crystal."]}, "run_times": {"this_property": ["r²SCAN+rVV10 single point, 11 runs (54 atoms, spin-polarised): from 35 s (12 k-points, cell with vacuum) to 64 s (96 k-points) on 16 vCPUs (AMD EPYC), summing to 8.6 min.", "r²SCAN+rVV10 relaxation in a fixed cell, 13 runs (54 atoms, spin-polarised): from 84 s (96 k-points, 8 steps) to 3.9 min (12 k-points, cell with vacuum, 18 steps) on 16 vCPUs (AMD EPYC), summing to 35 min.", "r²SCAN+rVV10 single point with band energies, 2 runs (54 atoms, 12 k-points, spin-polarised, cell with vacuum): 2.5 min (bands at 41 k-points) and 4.6 min (bands at 70 k-points) on 16 vCPUs (AMD EPYC).", "HSE06 single point with band energies, 2 runs (54 atoms, spin-polarised): 63 s (20 k-points, bands at 9 k-points) and 2.3 min (2 k-points, bands at 4 k-points, cell with vacuum) on 32 vCPUs (AMD EPYC).", "Together these used 15 vCPU-hours."]}}